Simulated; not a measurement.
{"formula": "La6Ga2ON", "space_group": "Fm-3m", "property": "electric field gradients and quadrupole couplings", "method": {"name": "r²SCAN+rVV10", "program": "dft", "known_error": "In our tests on 74 crystals, 83 quadrupole couplings of various elements lay typically 10% from the measured ones, and within 25% four times in five, though small ones can be far off."}, "notes": ["The gradients are for atoms at rest. Vzz is the tensor's principal value of largest size. A coupling is the size of eQVzz/h, for the isotope's tabulated quadrupole moment Q (Stone, IAEA, INDC(NDS)-0833, 2021)."], "values": {"sites": {"La": {"Vzz_1e21_V_per_m2": -20.2, "asymmetry": 0.0, "Vzz_axis": "along ⟨100⟩ (along its bonds to N and O)", "isotope": "139La", "quadrupole_coupling_size_MHz": 100, "highest_NQR_line_MHz": 21.5}, "Ga": {"Vzz_1e21_V_per_m2": 0.0}, "O": {"Vzz_1e21_V_per_m2": 0.0}, "N": {"Vzz_1e21_V_per_m2": 0.0}}}, "structure": {"cell": {"a": 10.031}, "sites": [["La", "24e", 0.2518, 0, 0], ["Ga", "8c", 0.25, 0.25, 0.25], ["O", "4a", 0, 0, 0], ["N", "4b", 0.5, 0.5, 0.5]], "relaxed_in": "r²SCAN+rVV10", "starting_structure": "a calculated one from the Alexandria database"}, "ground_state": {"method": "r²SCAN+rVV10", "program": "dft", "energy_above_hull_meV_per_atom": 0, "magnetic_order": "none"}, "notes_on_the_results": {"notes": ["Among the atoms of La, Vzz lies along 3 different directions."]}, "run_times": {"this_property": ["r²SCAN+rVV10 single point with electric field gradients (10 atoms, 12×12×12 k-mesh): 12 s on 16 vCPUs (AMD EPYC).", "r²SCAN+rVV10 single point with electric field gradients (10 atoms, 9×9×9 k-mesh): 22 s on 4 vCPUs (AMD EPYC).", "Together these used 4.7 vCPU-minutes."]}}